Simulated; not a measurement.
{"formula": "K3IrF7", "space_group": "Cm", "property": "electric field gradients and quadrupole couplings", "method": {"name": "r²SCAN", "program": "dft", "known_error": "These runs use the DFT code's usual PAW data, as the ground state did."}, "notes": ["The gradients are for atoms at rest. Vzz is the tensor's principal value of largest size. A coupling is the size of eQVzz/h, for the isotope's tabulated quadrupole moment Q (Stone, IAEA, INDC(NDS)-0833, 2021). A site's number counts its element's sites in the structure's order.", "Spin–orbit coupling is left out, which can move the gradients at and beside Ir. In our tests it moved some heavy elements' by next to nothing, and Bi's in Bi₂Se₃ by over half.", "The gradients are those of the magnetic state, whose order, uneven filling of the orbitals or slight distortion can give a site a gradient or an asymmetry that the structure's symmetry forbids. Where it makes a site's atoms differ, the largest is given. An NQR line leaves out the hyperfine field of that order, which would split it.", "The gradient at Ir depends on how its open d shell is filled, which spin–orbit coupling, left out here, can change. In our tests on four salts of Fe with nearly degenerate d orbitals, the splittings were mostly 1.6 to 3 times too large.", "The remaining notes are on the crystal's structure and ground state.", "The magnetic orders were compared without spin–orbit coupling, which is strong on Ir, and can change which is lowest.", "r²SCAN can choose the wrong magnetic order, or give one to a crystal that really has none."], "caution": "The crystal's structure or ground state is in some doubt; see the notes after the results.", "values": {"sites": {"K1": {"Vzz_1e21_V_per_m2": -1.82, "asymmetry": 0.3, "isotope": "39K", "quadrupole_coupling_size_MHz": 2.65, "highest_NQR_line_MHz": 1.35}, "K2": {"Vzz_1e21_V_per_m2": 3.65, "asymmetry": 0.62, "isotope": "39K", "quadrupole_coupling_size_MHz": 5.33, "highest_NQR_line_MHz": 2.83}, "Ir": {"Vzz_1e21_V_per_m2": -40.8, "asymmetry": 0.15, "Vzz_axis": "at 84° to its shortest bond (to F)", "isotope": "191Ir", "quadrupole_coupling_size_MHz": 805, "highest_NQR_line_MHz": 404}, "F1": {"Vzz_1e21_V_per_m2": 17.6, "asymmetry": 0.08}, "F2": {"Vzz_1e21_V_per_m2": 17.8, "asymmetry": 0.07}, "F3": {"Vzz_1e21_V_per_m2": -1.03, "asymmetry": 0.22}, "F4": {"Vzz_1e21_V_per_m2": 16.1, "asymmetry": 0.46}, "F5": {"Vzz_1e21_V_per_m2": 15.8, "asymmetry": 0.43}}}, "structure": {"cell": {"a": 7.219, "b": 7.765, "c": 6.99, "beta": 109.45}, "sites": [["K", "2a", 0, 0, 0], ["K", "4b", 0.0922, 0.2666, 0.5515], ["Ir", "2a", 0.499, 0, 0.0628], ["F", "2a", 0.3845, 0, 0.2873], ["F", "2a", 0.605, 0, 0.8357], ["F", "2a", 0.8997, 0, 0.614], ["F", "4b", 0.1746, 0.3213, 0.2086], ["F", "4b", 0.3197, 0.1741, 0.9111]], "relaxed_in": "r²SCAN", "starting_structure": "a calculated one from the Alexandria database"}, "ground_state": {"method": "r²SCAN", "program": "dft", "energy_above_hull_meV_per_atom": 49, "magnetic_order": "ferromagnetic", "kind_of_order_is_decided_in_this_method": false}, "notes_on_the_results": {"notes": ["By Löwdin's projections in the DFT code, Ir's d orbitals hold 6.73 electrons, and dxy + dx²−y² − (dxz + dyz)/2 − dz² is −0.69, with z along the axis of Vzz. These counts move charge from anions to cations, so they compare only between sites with like neighbours, and to about 0.03 electron. A positive imbalance makes Vzz more positive, but uneven p orbitals, which aren't counted, often outweigh it.", "The gradient at Ir is less sure than the known error says.", "The remaining notes are on the crystal's structure and ground state.", "The crystal's relaxation moved far from the starting structure.", "The magnetic order is undecided, since the lowest states are too close to rank with confidence.", "Without a U, the gap in r²SCAN of a compound with moments on an open d shell can be several times too narrow.", "We don't give the band gap with spin–orbit coupling, which is in doubt."]}, "run_times": {"this_property": ["r²SCAN single point with electric field gradients (11 atoms, 200 k-points, spin-polarised): 2.5 min on 4 vCPUs (Intel Xeon).", "r²SCAN single point (11 atoms, 200 k-points, spin-polarised): 47 s on 16 vCPUs (Intel Xeon).", "Together these used 23 vCPU-minutes."]}}